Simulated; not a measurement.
{"series": "Nb in the voids of amorphous Ta–N", "what_changes": "the share of N", "about": "These values are gathered from the members' own records, and the series may have further members that aren't given here. A pair of members is compared in the methods that have both. The methods disagree on it if two put it in opposite orders, each by more than any stated margin, and it's otherwise too close to tell if one is within that margin. Signs are counted likewise. A percentage is null where the mean size is within the margin. Agreement between methods doesn't show that they're right.", "quantities": [{"quantity": "the mean solution energy of an extra atom that was put into a void, against its element, in eV", "methods_and_checks": ["Plane-wave PAW DFT, on paths that a learned potential proposed, in cells of 100 to 120 atoms that learned potentials quenched. The other methods are single points on them, and PBEsol's and RPBE's are scaled to their own volumes. This missed its check. It rests on three loose measurements of Cu's activation energy, with a mark of 25% on average. The last probably includes the energy of solution, and our mean top over the element is 58% under it. We found no value that we could use for amorphous Ta–N, Ta–Si–N, Ti–Si–N, W–N or a carbide. In 32 scored cases in metallic glasses the same barrier was on average 53% off, and too low in all. So these single hops' barriers and rates shouldn't be taken for those of long-range diffusion. No solution energy was checked. Sites differ, so in nitrides and carbides a case's mean solution energy has a standard error of about 0.24 eV (34% of its typical size), and its mean barrier one of 0.23 eV (18%). In other hosts those are 0.16 eV (26%) and 0.18 eV (16%)."], "members": [{"member": "amorphous Ta₄N", "note": "In 1 of 6 places it took a host atom's site. Its record has doubts on 1 of 6 places.", "r²SCAN": -0.09, "PBEsol": -0.1, "RPBE": -0.01}, {"member": "amorphous Ta₂N", "note": "In 2 of 6 places it took a host atom's site. Its record has doubts on 4 of 6 places.", "r²SCAN": -0.5, "PBEsol": -0.77, "RPBE": -0.39}, {"member": "amorphous TaN", "r²SCAN": 0.17, "PBEsol": -0.3, "RPBE": 0.36}, {"member": "amorphous Ta₄N₅", "note": "Its record has doubts on 1 of 6 places.", "r²SCAN": -0.32, "PBEsol": -0.79, "RPBE": -0.03}], "agreement": {"margin": 0.05, "all methods": {"on_each_member's_sign": {"agree": 1, "disagree": 1, "too_close_to_tell": 2}, "on_each_pair's_order": {"disagree": 1, "too_close_to_tell": 2}}, "PBEsol against r²SCAN": {"on_each_member's_sign": {"disagree": 1}, "on_each_pair's_order": {"agree": 4, "disagree": 1, "too_close_to_tell": 1}, "mean_difference": -0.305, "mean_absolute_difference_as_percent_of_the_mean_size": 113.0, "mean_absolute_difference_in_changes_between_members_as_percent_of_their_mean_size": 70.5}, "RPBE against r²SCAN": {"on_each_member's_sign": {"agree": 2, "disagree": 0, "too_close_to_tell": 2}, "on_each_pair's_order": {"agree": 5, "disagree": 0, "too_close_to_tell": 1}, "mean_difference": 0.168, "mean_absolute_difference_as_percent_of_the_mean_size": 62.0, "mean_absolute_difference_in_changes_between_members_as_percent_of_their_mean_size": 31.7}}}, {"quantity": "the mean barrier of the lowest single hop that was found from where it came to rest, in eV", "methods_and_checks": ["Plane-wave PAW DFT, on paths that a learned potential proposed, in cells of 100 to 120 atoms that learned potentials quenched. The other methods are single points on them, and PBEsol's and RPBE's are scaled to their own volumes. This missed its check. It rests on three loose measurements of Cu's activation energy, with a mark of 25% on average. The last probably includes the energy of solution, and our mean top over the element is 58% under it. We found no value that we could use for amorphous Ta–N, Ta–Si–N, Ti–Si–N, W–N or a carbide. In 32 scored cases in metallic glasses the same barrier was on average 53% off, and too low in all. So these single hops' barriers and rates shouldn't be taken for those of long-range diffusion. No solution energy was checked. Sites differ, so in nitrides and carbides a case's mean solution energy has a standard error of about 0.24 eV (34% of its typical size), and its mean barrier one of 0.23 eV (18%). In other hosts those are 0.16 eV (26%) and 0.18 eV (16%)."], "members": [{"member": "amorphous Ta₄N", "note": "In 1 of 6 places it took a host atom's site. Its record has doubts on 1 of 6 places.", "PBEsol": 2.49, "RPBE": 2.36}, {"member": "amorphous Ta₂N", "note": "In 2 of 6 places it took a host atom's site. Its record has doubts on 4 of 6 places.", "PBEsol": 3.12, "RPBE": 2.74}, {"member": "amorphous TaN", "r²SCAN": 1.51, "PBEsol": 1.56, "RPBE": 1.39}, {"member": "amorphous Ta₄N₅", "note": "Its record has doubts on 1 of 6 places.", "PBEsol": 1.79, "RPBE": 1.67}]}, {"quantity": "the mean energy at that hop's top, against the guest's element, in eV", "methods_and_checks": ["Plane-wave PAW DFT, on paths that a learned potential proposed, in cells of 100 to 120 atoms that learned potentials quenched. The other methods are single points on them, and PBEsol's and RPBE's are scaled to their own volumes. This missed its check. It rests on three loose measurements of Cu's activation energy, with a mark of 25% on average. The last probably includes the energy of solution, and our mean top over the element is 58% under it. We found no value that we could use for amorphous Ta–N, Ta–Si–N, Ti–Si–N, W–N or a carbide. In 32 scored cases in metallic glasses the same barrier was on average 53% off, and too low in all. So these single hops' barriers and rates shouldn't be taken for those of long-range diffusion. No solution energy was checked. Sites differ, so in nitrides and carbides a case's mean solution energy has a standard error of about 0.24 eV (34% of its typical size), and its mean barrier one of 0.23 eV (18%). In other hosts those are 0.16 eV (26%) and 0.18 eV (16%)."], "members": [{"member": "amorphous Ta₄N", "note": "In 1 of 6 places it took a host atom's site. Its record has doubts on 1 of 6 places.", "PBEsol": 2.38, "RPBE": 2.35}, {"member": "amorphous Ta₂N", "note": "In 2 of 6 places it took a host atom's site. Its record has doubts on 4 of 6 places.", "PBEsol": 2.35, "RPBE": 2.35}, {"member": "amorphous TaN", "r²SCAN": 1.67, "PBEsol": 1.26, "RPBE": 1.75}, {"member": "amorphous Ta₄N₅", "note": "Its record has doubts on 1 of 6 places.", "PBEsol": 0.99, "RPBE": 1.64}]}]}